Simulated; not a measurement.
{"formula": "CaRh2In2", "space_group": "P4/mbm", "property": "optical response and colour of a metal", "method": {"name": "r²SCAN", "program": "dft", "known_error": "In our tests on 21 metals, its reflectance near 633 nm missed the measured one by 4 percentage points in the median, but by 19 to 28 in copper, TiN and AuAl₂, and in an earlier test by 38 in VN."}, "notes": ["The spectrum is that of independent particles, without local fields or spin–orbit coupling. The free electrons' damping isn't calculated, but taken as 0.1 eV. The transitions between bands are smeared by 0.1 eV, and their lifetimes, which would smooth peaks and dips, are left out.", "A reflectance is a flat surface's at normal incidence, and the colour is that of its mirror reflection in daylight. They and ε are means over polarisations. The film is free-standing and has that mean ε, and the sunlight is AM1.5G. The sphere is far smaller than the wavelength, and a value for a range is a mean over photon energy.", "The lowest plasmon is taken as the first energy at which ε₁ rises through zero with an ε₂ under 2, or under 5 if that zero is sharp. The strongest peak of energy loss can lie far higher. Over 8 eV ε₁ often grazes zero, so the plasmon can be many eV wide, and another zero could have counted. Its energy hasn't been tested against measurement."], "caution": "The crystal's structure or ground state is in some doubt; see the notes after the results.", "values": {"unscreened_plasma_energy_of_free_electrons_eV": 4.43, "least_unscreened_plasma_energy_over_polarisations_eV": 3.75, "polarisation_of_plasmon_and_onset": "across c", "lowest_plasmon_eV": 11.83, "interband_onset_eV": null, "reflectance_percent": {"450 nm": 45, "550 nm": 47, "633 nm": 56, "650 nm": 55}, "permittivity_at_633_nm": {"ε1": -2.8, "ε2": 15}, "interband_ε2": {"0.5 eV": 31, "0.75 eV": 26, "1 eV": 23, "1.25 eV": 19, "1.5 eV": 17, "2 eV": 14, "3 eV": 12, "5 eV": 9.4}, "plasmonic_quality_−ε1/ε2_at_633_nm": 0.19, "colour_CIELAB": {"L*": 75, "a*": 7, "b*": 4, "C*": 8}, "sunlight_absorbed_by_an_opaque_piece_percent": 46, "daylight_through_a_10_nm_film_percent": 38, "width_of_hyperbolic_range_eV": 0.0, "absorption_of_a_small_sphere_in_water_um2_per_um3": {"400 to 700 nm": 19, "700 to 1350 nm": 5.9}, "mean_interband_ε2_from_800_to_2500_nm": 23}, "structure": {"cell": {"a": 7.866, "c": 3.077}, "sites": [["Ca", "2a", 0, 0, 0], ["Rh", "4h", 0.1656, 0.6656, 0.5], ["In", "4g", 0.3682, 0.8682, 0]], "relaxed_in": "r²SCAN", "starting_structure": "a calculated one from the Alexandria database"}, "ground_state": {"method": "r²SCAN", "program": "dft", "energy_above_hull_meV_per_atom": 63, "magnetic_order": "none"}, "notes_on_the_results": {"notes": ["The free electrons' plasma energy is 4.43 eV (4.7 across c and 3.8 along c). The plasmon is given for light polarised across c, where the crystal conducts best. That polarisation's ε₁ first rises through zero at 3.38 eV, but with an ε₂ of 6.3 that is too damped to count as a plasmon. The lowest zero that is sharp, or has little loss, is the plasmon at 11.83 eV. By axis, the lowest plasmons are: none under 8 eV (a zero at 3.38 eV is too damped) across c and 0.81 eV along c.", "Up to 8 eV, the mean ε₂ of the transitions between bands has local peaks of 12 at 2.8 eV and 9.9 at 4.8 eV. For light polarised across c, the ε₂ of the transitions between bands is already over 1 at 0.3 eV, the lowest energy that is looked at, so no onset is given. A clear window, in which it stays under 1 just above the plasmon, is looked for only where the plasmon lies under 5 eV.", "At 633 nm, by axis, ε is −8.4 + 16i across c and 8.3 + 14i along c. Depending on the polarisation, it reflects 63% across c and 42% along c, a contrast of 21 points.", "The absorption of a small sphere of it in water has no strong, clear peak between 0.5 and 5 eV, but rises to 56 μm² per μm³ by 5 eV. The sphere's plasmon needs ε₁ near −3.5 and a small ε₂.", "From 0.82 eV to 3.38 eV, ε₁ is negative for one polarisation and positive for another, and that is the widest of several such stretches. But to count as hyperbolic it has to be larger in size than ε₂ in both, and no such range is 0.05 eV wide. Within that stretch it comes nearest at 1.99 eV, where ε is −8.3 + 14i across c and 7.8 + 14i along c.", "The remaining notes are on the crystal's structure and ground state.", "Another structure of this formula, one from Alexandria in space group P4/mbm too but with its atoms arranged differently, lies 51 meV per atom below the crystal."]}, "run_times": {"this_property": ["r²SCAN single point with independent-particle optics (10 atoms, 350 k-points, 175-point k-mesh for the optics, 159 bands, k·p interpolation between the k-points): 97 s on 4 vCPUs (Intel Xeon)."]}}